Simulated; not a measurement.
{"formula": "NiGeO3", "space_group": "R-3", "property": "phonon spectrum", "method": {"name": "harmonic phonons by finite displacements in r²SCAN+U", "program": "The DFT code for the forces and phonopy 4.13 for the interpolation, with our own scripts for the force constants and sums", "known_error": "In our tests of r²SCAN on magnetic insulators, mostly with a U, the highest optical frequency at Γ, without any longitudinal shift, was typically 1% from the measured one and at worst 35% (17 crystals), and the entropy, which lacks the spins' part, up to 22% too low (4)."}, "notes": ["The force constants are from frozen waves at 4 distinct wavevectors, on a superlattice that is at least 9 Å across.", "The LO–TO splitting is from Born charges and ε∞ found by perturbation theory with PBEsol+U, on the crystal as relaxed in PBEsol+U, with a U of 6.2 eV on Ni, so the longitudinal modes and the highest frequency are less sure than the rest.", "The optical frequencies at Γ are without the shift of the longitudinal modes.", "On a superlattice under 10 Å across the displacements may be off by 5% or more, since it has few of the long waves on which they rest.", "The sums over the modes are given whether or not the crystal survives to each temperature, and leave out anharmonicity, thermal expansion and the spins' part.", "An instability between the calculated wavevectors could be missed, as could a weak one to a uniform strain.", "The Debye temperature is that of a Debye spectrum with the same mean frequency, and can lie far from the usual one, which rests on the sound waves.", "The dispersion's lines are in the reciprocal axes of the conventional cell, and run from Γ up to the wave that doubles the primitive cell. A point with * is interpolated, which is least sure for the lowest branches, and can make a real mode imaginary. At ζ = 0 the longitudinal modes have their shift for that direction. On a superlattice under 10 Å across, a low mode with * can be off by half or more, as one was in our test of HfVGe.", "Wavevectors q are in the reciprocal axes of the conventional cell.", "The remaining notes are on the crystal's structure and ground state.", "In our tests on oxides of divalent Mn or Ni, the gap in r²SCAN with a U was mostly too narrow, by up to 1.8 eV.", "r²SCAN+U can choose the wrong magnetic order, or give one to a crystal that really has none."], "structure": {"cell": {"a": 4.929, "c": 13.738}, "sites": [["Ni", "6c", 0, 0, 0.1448], ["Ge", "6c", 0, 0, 0.3469], ["O", "18f", 0.0185, 0.3736, 0.9231]], "relaxed_in": "r²SCAN+U (U = 2.4 eV on Ni)", "starting_structure": "a calculated one from the Alexandria database"}, "values": {"has_imaginary_modes": false, "highest_frequency_cm-1": 727, "optical_frequencies_at_gamma_cm-1": [180, 231, 231, 238, 239, 239, 279, 327, 327, 350, 350, 380, 380, 413, 446, 473, 473, 499, 499, 517, 585, 585, 603, 663, 694, 694, 707], "highest_longitudinal_frequency_at_gamma_cm-1": 710, "frequencies_at_zone_boundary_cm-1": {"q = (0, 0, 3/2)": [118, 118, 157, 157, 188, 193, 227, 262, 262, 268, 340, 340, 368, 368, 371, 371, 418, 448, 479, 479, 488, 488, 602, 602, 608, 645, 683, 683, 699, 727], "q = (0, 1/2, 1)": [134, 154, 172, 180, 187, 205, 217, 225, 260, 263, 314, 325, 349, 381, 382, 399, 418, 423, 467, 504, 529, 531, 570, 587, 608, 644, 649, 697, 698, 713], "q = (1/2, 0, 1/2)": [137, 141, 144, 169, 186, 201, 256, 257, 264, 274, 297, 326, 349, 353, 366, 393, 421, 453, 483, 489, 504, 526, 558, 582, 600, 625, 699, 701, 705, 706]}, "dispersion_cm-1": {"(ζ, 0, 0)": {"ζ = 0": [0, 0, 0, 180, 231, 231, 238, 239, 239, 279, 327, 327, 350, 350, 380, 413, 418, 446, 473, 473, 499, 517, 570, 585, 603, 663, 694, 694, 700, 707], "ζ = 3/4*": [112, 129, 171, 177, 187, 198, 224, 237, 255, 278, 327, 336, 358, 360, 377, 399, 408, 435, 476, 490, 508, 529, 574, 587, 615, 626, 678, 691, 701, 720], "ζ = 3/2": [134, 154, 172, 180, 187, 205, 217, 225, 260, 263, 314, 325, 349, 381, 382, 399, 418, 423, 467, 504, 529, 531, 570, 587, 608, 644, 649, 697, 698, 713]}, "(ζ, ζ, 0)": {"ζ = 0": [0, 0, 0, 180, 231, 231, 238, 239, 239, 279, 327, 327, 350, 350, 380, 413, 418, 446, 473, 473, 499, 517, 570, 585, 603, 663, 694, 694, 700, 707], "ζ = 1/3*": [147, 152, 164, 166, 185, 196, 219, 240, 265, 296, 302, 320, 352, 361, 369, 400, 413, 445, 479, 494, 522, 526, 562, 575, 604, 636, 674, 700, 701, 713], "ζ = 1/2": [134, 154, 172, 180, 187, 205, 217, 225, 260, 263, 314, 325, 349, 381, 382, 399, 418, 423, 467, 504, 529, 531, 570, 587, 608, 644, 649, 697, 698, 713]}, "(0, 0, ζ)": {"ζ = 0": [0, 0, 0, 180, 231, 231, 238, 239, 239, 327, 327, 329, 350, 350, 380, 380, 429, 446, 473, 473, 499, 499, 585, 585, 603, 641, 694, 694, 707, 710], "ζ = 3/4*": [72, 72, 130, 183, 194, 194, 227, 255, 255, 306, 336, 336, 354, 354, 379, 379, 423, 448, 474, 474, 497, 497, 593, 593, 605, 643, 689, 689, 700, 722], "ζ = 3/2": [118, 118, 157, 157, 188, 193, 227, 262, 262, 268, 340, 340, 368, 368, 371, 371, 418, 448, 479, 479, 488, 488, 602, 602, 608, 645, 683, 683, 699, 727]}}, "density_of_states": {"bin_width_cm-1": 40, "percent_of_modes": [0, 1, 2, 5, 10, 8, 7, 3, 9, 8, 6, 4, 7, 5, 6, 5, 3, 11, 0]}, "mean_frequency_cm-1": 405, "mean_frequency_by_element_cm-1": {"Ni": 227, "Ge": 286, "O": 504}, "debye_temperature_of_the_mean_frequency_K": 777, "widest_gap_cm-1": 14, "branch_groups": [{"branches": 18, "range_cm-1": [0, 453], "kinetic_energy_percent": {"O": 38, "Ni": 33, "Ge": 29}}, {"branches": 12, "range_cm-1": [467, 727], "kinetic_energy_percent": {"O": 93}}], "zero_point_energy_meV_per_atom": 75.3, "vibrational_free_energy_meV_per_atom": {"50 K": 75, "100 K": 75, "200 K": 69, "298 K": 56, "600 K": -17, "1000 K": -167}, "vibrational_entropy_J_per_K_mol_atoms": {"50 K": 0.4, "100 K": 2.6, "200 K": 9.1, "298 K": 15.4, "600 K": 29.9, "1000 K": 41.9}, "isochoric_heat_capacity_J_per_K_mol_atoms": {"50 K": 1.3, "100 K": 5.6, "200 K": 13.4, "298 K": 18.0, "600 K": 22.8, "1000 K": 24.1}, "isochoric_specific_heat_at_298_K_J_per_g_K": 0.502, "mean_on_site_force_constant_N_per_m": {"Ni": 202, "Ge": 434, "O": 261}, "rms_displacement_along_one_axis_at_298_K_Å": {"Ni": 0.061, "Ge": 0.054, "O": 0.064}, "rms_displacement_along_one_axis_at_0_K_Å": {"Ni": 0.038, "Ge": 0.032, "O": 0.049}, "rms_displacement_by_axis_at_298_K_Å": {"Ni": {"c": 0.063, "perpendicular to c": 0.06}, "Ge": {"c": 0.058, "perpendicular to c": 0.051}, "O": {"c": 0.067, "perpendicular to c": 0.062}}}, "ground_state": {"method": "r²SCAN+U", "program": "dft", "energy_above_hull_meV_per_atom": 25, "magnetic_order": "antiferromagnetic"}, "notes_on_the_results": {"notes": ["The zone's boundary is listed only where a wave doubles the cell. The softest mode there has 66% of its kinetic energy on Ge and 25% on O, and moves the atoms mostly perpendicular to c. Ge moves furthest.", "The forces are those of its calculated antiferromagnetic order at 0 K."]}, "run_times": {"this_property": ["r²SCAN+U single point (20 atoms, 64 k-points, spin-polarised): 22 s on 4 vCPUs (AMD EPYC).", "r²SCAN+U single point, 47 runs (spin-polarised): from 10 s (20 atoms, 64 k-points) to 38 s (40 atoms, 32 k-points) on 16 vCPUs (AMD EPYC), summing to 17 min.", "PBEsol+U single point (20 atoms, 50 k-points, spin-polarised): 10 s on 4 vCPUs (Intel Xeon).", "PBEsol+U single point (20 atoms, 242 k-points, spin-polarised): 9 s on 16 vCPUs (Intel Xeon 6975P-C).", "PBEsol+U relaxation (20 atoms, 50 k-points, spin-polarised, 6 steps): 16 s on 4 vCPUs (Intel Xeon 6975P-C).", "PBEsol+U single point with band energies, 2 runs (20 atoms, 242 k-points, spin-polarised): 17 s (bands at 18 k-points) and 20 s (bands at 69 k-points) on 4 vCPUs.", "PBEsol+U DFPT permittivity and Born charges with their ground state (20 atoms, 50 k-points, 72-point k-mesh for the field's response in a reduced basis, spin-polarised): 90 s on 16 vCPUs (AMD EPYC).", "phonopy, phonon spectrum and thermal properties from given force constants (10 atoms): 6 s on 4 vCPUs (AMD EPYC).", "phonopy, phonon density of states from given force constants (10 atoms): 4 s on 4 vCPUs (AMD EPYC).", "phonopy, phonon dispersion from given force constants (10 atoms): 2 s on 4 vCPUs (AMD EPYC).", "Together these used 5.1 vCPU-hours."]}}